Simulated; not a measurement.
{"formula": "TaIrPd2", "space_group": "Amm2", "property": "optical response and colour of a metal", "method": {"name": "r²SCAN", "program": "dft", "known_error": "In our tests on 21 metals, its reflectance near 633 nm missed the measured one by 4 percentage points in the median, but by 19 to 28 in copper, TiN and AuAl₂, and in an earlier test by 38 in VN."}, "notes": ["The spectrum is that of independent particles, without local fields or spin–orbit coupling. The free electrons' damping isn't calculated, but taken as 0.1 eV. The transitions between bands are smeared by 0.1 eV, and their lifetimes, which would smooth peaks and dips, are left out.", "A reflectance is a flat surface's at normal incidence, and the colour is that of its mirror reflection in daylight. They and ε are means over polarisations. The film is free-standing and has that mean ε, and the sunlight is AM1.5G. The sphere is far smaller than the wavelength, and a value for a range is a mean over photon energy.", "The lowest plasmon is taken as the first energy at which ε₁ rises through zero with an ε₂ under 2, or under 5 if that zero is sharp."], "structure": {"cell": {"a": 4.495, "b": 5.613, "c": 9.545}, "sites": [["Ta", "2a", 0, 0, 0], ["Ta", "2b", 0.5, 0, 0.3196], ["Pd", "2a", 0, 0, 0.4949], ["Pd", "2b", 0.5, 0, 0.825], ["Pd", "4d", 0, 0.2488, 0.7459], ["Ir", "4e", 0.5, 0.2463, 0.5742]], "relaxed_in": "r²SCAN", "starting_structure": "a guess, made by putting other elements into a structure that a learned potential had relaxed, and scaling its cell"}, "values": {"unscreened_plasma_energy_of_free_electrons_eV": 2.75, "least_unscreened_plasma_energy_over_polarisations_eV": 2.1, "polarisation_of_plasmon_and_onset": "along c", "lowest_plasmon_eV": null, "interband_onset_eV": null, "reflectance_percent": {"450 nm": 57, "550 nm": 57, "633 nm": 57, "650 nm": 57}, "permittivity_at_633_nm": {"ε1": 16, "ε2": 32}, "interband_ε2": {"0.5 eV": 33, "0.75 eV": 34, "1 eV": 31, "1.25 eV": 29, "1.5 eV": 32, "2 eV": 32, "3 eV": 29, "5 eV": 11}, "colour_CIELAB": {"L*": 81, "a*": -1, "b*": 0, "C*": 1}, "sunlight_absorbed_by_an_opaque_piece_percent": 43, "daylight_through_a_10_nm_film_percent": 12, "width_of_hyperbolic_range_eV": 0.0, "absorption_of_a_small_sphere_in_water_um2_per_um3": {"400 to 700 nm": 7.3, "700 to 1350 nm": 2.7}, "mean_interband_ε2_from_800_to_2500_nm": 32}, "ground_state": {"method": "r²SCAN", "program": "dft", "energy_above_hull_meV_per_atom": 50, "magnetic_order": "none"}, "notes_on_the_results": {"notes": ["The free electrons' plasma energy is 2.75 eV (2.1 along a, 3.0 along b and 3.1 along c). The plasmon is given for light polarised along c, where the crystal conducts best. That polarisation's ε₁ first rises through zero at 0.42 eV, but with an ε₂ of 33 that is too damped to count as a plasmon. That polarisation has no plasmon up to 24 eV.", "Up to 8 eV, the mean ε₂ of the transitions between bands has a local peak of 36 at 2.4 eV. For light polarised along c, the ε₂ of the transitions between bands is already over 1 at 0.3 eV, the lowest energy that is looked at, so no onset is given.", "At 633 nm, depending on the polarisation, it reflects 56% along a, 54% along b and 61% along c, a contrast of 6 points by the unrounded values.", "The absorption of a small sphere of it in water has no strong, clear peak between 0.5 and 5 eV, but rises to 47 μm² per μm³ by 5 eV. The sphere's plasmon needs ε₁ near −3.5 and a small ε₂.", "From 2.96 eV to 3.81 eV, ε₁ is negative for one polarisation and positive for another, and that is the widest of several such stretches. But to count as hyperbolic it has to be larger in size than ε₂ in both, and no such range is 0.05 eV wide. Within that stretch it comes nearest at 3.12 eV, where ε is 4.6 + 27i along a, −2.5 + 28i along b and −2.2 + 30i along c."]}, "run_times": {"this_property": ["r²SCAN single point with independent-particle optics (8 atoms, 504 k-points, 252-point k-mesh for the optics, 145 bands, k·p interpolation between the k-points): 2.2 min on 4 vCPUs (AMD EPYC)."]}}